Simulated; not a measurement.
{"property": "adsorption energy", "adsorbate": "SiH3", "adsorbate_name": "silyl radical", "adsorbate_formula": "H3Si", "surface": "bare cubic TaN(100), distorted", "series": ["Adsorption of SiHx on bare cubic TaN(100), distorted, changing the number of H"], "definition": "The energy of the slab with one adsorbate, less those of the relaxed clean slab and the free adsorbate, so that a negative one means binding. It has no zero-point, thermal or spin–orbit term.", "method": "Plane-wave PAW DFT, with a dipole correction and Gaussian smearing of 0.2 eV, extrapolated to none. r²SCAN+rVV10 relaxed the slabs at a cutoff of 570 eV with a Γ-centred 3×3 mesh. rev-vdW-DF2, vdW-DF2 and RPBE each relaxed the lowest structure and its references again, with no search of its own (so a looser form may be lower in it) and with the slab scaled to its own lattice, at 510 eV (570 for vdW-DF2). The free adsorbate is in a box, at Γ with 0.01 eV of smearing. The DFT code's cutoffs are the middle of a smooth edge, and its single points have its search for lower electronic states. The slab's runs have no spin, and that with the adsorbate was tested for a magnetic state.", "slab": "The slab was cut from the bulk crystal, with 3 atomic layers. The lowest is held at the bulk's places. The best arrangements from annealing with the learned potential PET-MAD-S were at most 0.01 eV lower in DFT. Its cell has 48 Ta and 48 N, and one adsorbate on one side, which is 0.65 per nm².", "search": "The learned potential PET-MAD with D3 and another learned potential proposed poses from 208 starts and 48 further moves. DFT took a few steps in 12 trials, and went on to relax 2. The search was for the whole molecule, and didn't look for its reactions, whose products may lie much lower. Starts were put in contact, so a barrier may lie between the gas and a structure here.", "known_errors": "Against 5 measured energies of small molecules on RuO₂, IrO₂ and TiN, r²SCAN+rVV10 failed our check. It missed them by 0.47 eV on average (41% of their mean), mostly binding too strongly. The other methods' errors in the energies were 31% in rev-vdW-DF2, 17% in vdW-DF2 and 36% in RPBE. None of those adsorbates had Si. Against the RPA on its own structures, on Cu, Ru, Mo and TiN, r²SCAN+rVV10 bound molecules more strongly by 0.42 eV on average (44%, in 38 cases), and atoms and radicals by 0.45 eV (12%, in 17). rev-vdW-DF2 did so by 21% and 13%. In 70 random cases, two searches that were at least as thorough as this one differed by over 0.05 eV in five (by up to 1.2 eV, or about 50%), and in a sixth only one of them found a minimum with the molecule whole. So a lower structure is missed in a few per cent or more. In 25 cases, 1.3 to 2 times the area moved the energy by 0.02 eV on average (1%), and 0.19 at most. On ten metallic faces two more held layers moved CO's and O's energies by 0.06 eV on average (2%), and by 0.13 at most. ", "notes": ["Real cubic TaN has vacancies. This perfect, thin slab distorts, which lifts one top N in four and lowers the energy by about 0.17 eV for each top Ta. That pattern is this cell's, not a measured one, and an adsorbate can change it.", "The energies here count from a higher, metastable form."], "adsorption_energy_eV": {"r²SCAN+rVV10": -2.97, "rev-vdW-DF2": -2.84, "vdW-DF2": -2.45, "RPBE": -2.28}, "agreement": "The 4 functionals agree on the sign. They span 0.69 eV, or 23% of r²SCAN+rVV10's value.", "lower_product_from_another_start": {"about": "So in r²SCAN+rVV10 the whole adsorbate is at best metastable. The barrier to this wasn't calculated and may be high, and other products may lie lower.", "binding": "It is split into SiH (bonded to the surface's N and Ta) and 2 × H (bonded to the surface's Ta). Within the adsorbate 2 Si–H bonds opened. Within the slab 3 Ta–N bonds opened.", "energy_from_the_same_zero_eV": {"r²SCAN+rVV10": -3.53, "rev-vdW-DF2": -2.98, "vdW-DF2": null, "RPBE": -2.67}, "why_null": {"vdW-DF2": "In that functional the slab distorted far from the adsorbate, so its energy isn't that of binding alone."}}, "in_r²SCAN+rVV10": {"geometry": {"about": "A bond here is a distance within 0.4 Å of the sum of two covalent radii, or 0.3 Å with H.", "binding": "Its Si is bonded to 2 Ta of the surface; 1 of its H is bonded to 1 Ta of the surface.", "bonds_to_the_surface": {"adsorbate Si (which had bonds to 3 H) to surface Ta (which had 5 N among its neighbours)": {"ang": [2.6, 2.91], "bond_index_ICOBI": [0.74, 0.2]}, "adsorbate H (which had bonds to 1 Si) to surface Ta (which had 5 N among its neighbours)": {"ang": [1.97], "bond_index_ICOBI": [0.28]}}, "height_of_its_lowest_Si_over_the_outermost_N_ang": 2.17, "its_most_changed_bonds_free_and_adsorbed_ang": {"Si–H": [[1.482, 1.615], [1.482, 1.498], [1.482, 1.497]]}, "angles_free_and_adsorbed_deg": {"at its bonded Si": [[111.5, 111.5, 111.5], [94.2, 94.8, 106.0]]}, "largest_move_in_the_slab_but_for_H_ang": {"N": 0.39}, "shortest_distance_to_its_periodic_images_ang": 10.02}, "parts_of_the_energy_eV": {"straining_the_slab": 0.51, "straining_the_adsorbate": 0.45, "joining_the_two_in_those_shapes": -3.93}, "rVV10's_term_within_the_whole_eV": -0.22, "bader_charges_e": {"net_on_the_adsorbate's_atoms": -0.46, "at_its_closest_bonds_before_and_after": {"adsorbate H (which had bonds to 1 Si)": [-0.69, -0.68], "adsorbate Si (which had bonds to 3 H)": [2.07, 1.61], "surface Ta (which had 5 N among its neighbours)": [1.81, 1.72]}}, "dipole_of_the_free_adsorbate_debye": 0.02, "work_function_clean_and_covered_eV": [3.35, 3.59], "d_band_centre_of_the_clean_site_from_the_fermi_level_eV": {"Ta": 0.54}, "moments_muB": {"free_adsorbate": 1.0, "clean_slab": 0.0, "slab_with_the_adsorbate": 0.0, "of_which_on_the_adsorbate_by_hirshfeld": 0.0}, "vibrations": {"about": "Harmonic and unscaled. The slab is fixed but for atoms bonded to the adsorbate (unless 6.5 or more times as heavy as their partner), so some modes are partly the slab's. The zero-point change is with all of it fixed. The adsorbed list has only modes with over 12% of their kinetic energy on the adsorbate. Modes against the surface are rough, and those under 100 cm⁻¹ aren't listed.", "free_per_cm": [2242, 2241, 2203, 932, 931, 718], "adsorbed_per_cm": [2144, 2130, 1613, 1300, 929, 836, 622, 461, 393, 292, 202], "change_of_zero_point_energy_on_adsorption_eV": 0.11}, "structure": {"about": "In Å, from the slab's nearest atom, with z along the outward normal.", "cell_ang": [[12.409, 0.0, 0.0], [0.0, 12.409, 0.0], [0.0, 0.0, 22.0]], "adsorbate": ["Si -0.14 1.67 2.38", "H -1.39 1.54 3.20", "H -0.12 0.11 1.96", "H 1.00 1.55 3.35"], "nearest_atoms_of_the_slab": ["Ta 0.00 0.00 0.00", "Ta -0.01 2.81 0.05", "N 1.70 1.40 0.23", "N -1.74 1.40 -0.03", "N 1.45 -1.70 0.22", "N -1.64 -1.71 0.02", "Ta 3.01 -0.22 -0.14", "Ta -3.30 -0.26 -0.10", "N 1.44 4.51 0.22", "N -1.63 4.51 0.02"]}}, "as_the_other_functionals_relaxed_it": {"rev-vdW-DF2": {"lattice_longer_by_percent": 0.4, "bond_from_its_Si_to_Ta_ang": 2.62}, "vdW-DF2": {"lattice_longer_by_percent": 2.9, "bond_from_its_Si_to_Ta_ang": 2.65, "clean_slab's_largest_move_from_r²SCAN+rVV10's_scaled_one_ang": 0.5, "note": "Relaxed again without the adsorbate, its slab ended 0.04 eV below its first form in this functional, and its energies count from that lower one."}, "RPBE": {"lattice_longer_by_percent": 1.2, "bond_from_its_Si_to_Ta_ang": 2.63}}, "orbital_levels_from_the_vacuum_eV": {"about": "An empty level within 1.2 eV of the vacuum is left out.", "r²SCAN+rVV10": {"free_adsorbate": {"highest_filled": -5.62, "lowest_empty": -2.9}}}, "runs_below": "They are those on the slab with its adsorbate, and any that ran out of memory. The references' had like inputs, and are left out with their warnings. The first steps were stopped after six on purpose, which the DFT code can call a failure.", "run_times": ["run in the DFT code that needed more memory, 18 runs: 147 to 897 s each on 8 vCPUs (AMD EPYC, Intel Xeon).", "relaxations with a learned potential, and not DFT (100 atoms): 23 s on one shared H100.", "search for poses with the learned potential PET-MAD-S 1.6.0 and D3 (100 atoms): 678 s on 16 vCPUs (AMD EPYC).", "r²SCAN+rVV10 first steps from several poses in the DFT code, 4 runs (100 atoms): 653 to 2,126 s each on 16 vCPUs (AMD EPYC, Intel Xeon).", "r²SCAN+rVV10 relaxation, 2 runs (100 atoms): 317 to 600 s each on 16 vCPUs (AMD EPYC, Intel Xeon).", "r²SCAN+rVV10 forces at displaced structures, for vibrations, in the DFT code (100 atoms): 11,919 s on 16 vCPUs (Intel Xeon).", "run in the DFT code that needed more memory: 1,485 s on 16 vCPUs (AMD EPYC).", "r²SCAN+rVV10 single point (100 atoms): 6,055 s on 32 vCPUs (Intel Xeon).", "r²SCAN+rVV10 single point (100 atoms): 498 s on 16 vCPUs (AMD EPYC).", "rev-vdW-DF2 relaxation, 2 runs (100 atoms): 686 to 942 s each on 16 vCPUs (Intel Xeon).", "rev-vdW-DF2 single point, 2 runs (100 atoms): 137 to 144 s each on 16 vCPUs (Intel Xeon).", "vdW-DF2 relaxation, 2 runs (100 atoms): 574 to 1,706 s each on 16 vCPUs (Intel Xeon).", "vdW-DF2 single point, 2 runs (100 atoms): 166 to 296 s each on 16 vCPUs (Intel Xeon).", "RPBE relaxation, 2 runs (100 atoms): 865 to 898 s each on 8 vCPUs (AMD EPYC, Intel Xeon).", "RPBE single point, 2 runs (100 atoms): 118 to 125 s each on 16 vCPUs (AMD EPYC, Intel Xeon)."]}